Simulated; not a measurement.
{"formula": "V6Cr5Si", "space_group": "Immm", "property": "magnetocrystalline anisotropy and orbital moments", "method": {"name": "r²SCAN with spin–orbit coupling, in the projected form, by second variation, summed by tetrahedra, without the spins' canting", "program": "dft", "known_error": "On 20 ferromagnetic metals in our tests, given their measured structures and orders, it had the measured easy direction for 16 and the anisotropy constant within a factor of two for 10, but another order can reverse its sign. r²SCAN has no unique form for spins that can tilt. On 60 random magnets with small cells, in the DFT code but with smearing, older PAW data and coarser k-meshes, the spin–orbit part in its multicollinear form, which we trust less, differed from the projected form's by a median of 21%, and had the other sign for 6."}, "notes": ["In the calculated order, spins are opposed in all of the Cr1–V1 pairs at 2.50 Å and in all of the Cr3–V1 pairs at 2.50 Å. An element's sites are numbered as they come in the structure. The real crystal's pattern can be another.", "The anisotropy is for 0 K, and includes the dipolar energy. We haven't tested the orbital moments against measurements.", "The remaining notes are on the crystal's structure and ground state.", "r²SCAN puts the magnetic metals Cr, Fe and Co too low in energy beside many of their compounds, so one that has been made can seem unstable, most of all where that element is among its competing phases.", "r²SCAN can give a metal moments that are too large, or that the real one lacks, and can choose the wrong order."], "caution": "Some of these results are doubtful; see the notes after them.", "structure": {"cell": {"a": 4.128, "b": 5.88, "c": 12.443}, "sites": [["V", "4g", 0, 0.24, 0], ["V", "8l", 0, 0.2534, 0.3314], ["Cr", "2b", 0, 0.5, 0.5], ["Cr", "4i", 0, 0, 0.1688], ["Cr", "4j", 0.5, 0, 0.3407], ["Si", "2c", 0.5, 0.5, 0]], "relaxed_in": "r²SCAN", "starting_structure": "a calculated one from the Alexandria database"}, "values": {"anisotropy_constant_MJ_per_m3": 0.0014, "anisotropy_energy_meV_per_magnetic_atom": 0.0001, "easy_axis": "c", "hard_axis": "a", "direction_is_clear_of_the_k_point_error": false, "spin_magnetisation_T": 0.07, "orbital_moments_μB": {"spins along c": {"V1": -0.014, "V2": -0.014, "Cr1": -0.005, "Cr2": -0.007, "Cr3": -0.006}, "spins along b": {"V1": -0.014, "V2": -0.014, "Cr1": -0.002, "Cr2": -0.006, "Cr3": -0.006}}}, "ground_state": {"method": "r²SCAN", "program": "dft", "energy_above_hull_meV_per_atom": 71, "magnetic_order": "ferrimagnetic"}, "notes_on_the_results": {"notes": ["Spin–orbit coupling is added to the collinear state by second variation. In r²SCAN the spin moments within atomic spheres are V1 −0.84, V2 −0.94, Cr1 1.17, Cr2 1.51, Cr3 1.30 μB. The magnetic atoms are taken to be those of V1, V2, Cr1, Cr2 and Cr3.", "The easiest direction comes out as c. Spins along b cost 0.0001 meV per magnetic atom more, and along a, the hardest, 0.0018. The barrier between the first two is K = 0.0014 MJ/m³, to within about 0.0037 from the k-points and how they are summed. K is too near its error, so which direction is easier isn't settled.", "In meV per magnetic atom, the energy along b less that along c is made of +0.0008 from spin–orbit coupling in second variation with smearing, −0.0006 from removing the smearing and +0.0000 from the dipolar fields between the atoms (without a sample's shape). Half the change in each element's spin–orbit energy is V −0.0002, Cr +0.0010, Si +0.0000. That splits what two elements cause together equally between them, and would add up to the first part if second order were exact. The shares leave out what removing the smearing adds, so they are at best a rough guide to which element causes the anisotropy.", "Orbital moments are means over a site's atoms, projected on orthogonalised (Löwdin) atomic orbitals, in second variation, and positive where parallel to the atom's spin.", "The anisotropy field 2|K|/M would be 0.052 T and the hardness 0.61, but no field, magnetic hardness or energy product is given as a value, since K's sign isn't settled.", "The dipolar part is summed over the spin density of the run without spin–orbit coupling. It leaves out each atom's field on itself, taking an atom to be all the points that lie nearest to it.", "In its projected form, r²SCAN sees the spin density only along the direction that is being tested, so a tilt of the spins away from that direction has no exchange field. Symmetry lets the spins cant when they lie along some of these directions. The projected form leaves out the energy of that canting, which can exceed the whole anisotropy, and reverse its sign.", "The finest k-mesh has 1,944 points. The directions' energies are summed on it by tetrahedra, which have no smearing but converge more slowly with the k-mesh. The density, the spin and orbital moments and the elements' shares have a Gaussian smearing of 0.1 eV. The PAW data and the cutoff, of 528 eV, are the defaults of the DFT code."]}, "run_times": {"this_property": ["r²SCAN single point (12 atoms, 243 k-points, spin-polarised): 36 s on 4 vCPUs (Intel Xeon).", "NumPy and SciPy, dipolar sum over the spin density: 7 s on 4 vCPUs (Intel Xeon).", "r²SCAN single point with force-theorem magnetic anisotropy, continued from the converged state (12 atoms, 243 k-points, 1,944-point k-mesh for the non-self-consistent bands, spin-polarised): 5.5 min on 4 vCPUs (Intel Xeon).", "Together these used 25 vCPU-minutes."]}}